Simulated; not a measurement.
{"formula": "KLi4NbO5", "space_group": "P-1", "property": "elastic stiffness", "method": {"name": "r²SCAN, from the stresses under strains of about 1% with the atoms relaxed, at 0 K", "program": "dft", "known_error": "In our tests of r²SCAN on semiconductors and insulators without moments, the bulk modulus was typically 6% from the measured one (167 crystals), and the shear modulus 4%, mostly too high (57)."}, "notes": ["The constants are the independent ones, in Voigt's notation, with x along a and y in the plane of a and b.", "The first three moduli are a polycrystal's, as Hill's means of Reuss's and Voigt's bounds, and they give the sound speeds and the Debye temperature. The hydrostatic bulk modulus is a single crystal's, in the limit of zero pressure. The minimum conductivity is Cahill's estimate of what vibrations alone would carry in the same solid fully disordered, at high temperature, and isn't the crystal's.", "An elastically stable crystal can still have unstable vibrations.", "The remaining notes are on the crystal's structure and ground state.", "In a wide-gap oxide of Ti, V, Nb, Ta, Mo or W, the gap in r²SCAN is typically 0 to 15% below the measured edge of absorption, by our tests."], "values": {"bulk_modulus_GPa": 75.8, "shear_modulus_GPa": 47.3, "young_modulus_GPa": 117, "poisson_ratio": 0.24, "elastically_stable": true, "elastic_constants_GPa": {"C11": 207, "C12": 48.2, "C13": 45.7, "C22": 151, "C23": 30.0, "C33": 112, "C44": 34.4, "C55": 46.8, "C66": 49.2, "C14": 0.9, "C15": -2.4, "C16": 0.2, "C24": -15.1, "C25": 3.0, "C26": -0.5, "C34": -4.4, "C35": 2.7, "C36": -5.8, "C45": -1.9, "C46": 0.8, "C56": -0.6}, "density_g_per_cm3": 3.34, "hydrostatic_bulk_modulus_GPa": 71.8, "bulk_modulus_bounds_GPa": [71.8, 79.8], "shear_modulus_bounds_GPa": [45.3, 49.2], "universal_anisotropy_index": 0.53, "bulk_over_shear_modulus": 1.6, "young_moduli_along_x_y_z_GPa": [178, 130, 98.6], "linear_compressibilities_along_x_y_z_per_TPa": [2.15, 4.89, 6.89], "longitudinal_sound_speed_km_per_s": 6.45, "transverse_sound_speed_km_per_s": 3.76, "mean_sound_speed_km_per_s": 4.17, "debye_temperature_K": 561, "minimum_lattice_thermal_conductivity_W_per_m_K": 1.6}, "structure": {"cell": {"a": 5.774, "b": 5.886, "c": 8.212, "alpha": 88.22, "beta": 79.08, "gamma": 60.74}, "sites": [["K", "2i", 0.1139, 0.237, 0.0829], ["Li", "2i", 0.0952, 0.6107, 0.4159], ["Li", "2i", 0.1603, -0.0018, 0.3788], ["Li", "2i", 0.3859, 0.6637, 0.1142], ["Li", "2i", 0.4079, 0.3956, 0.602], ["Nb", "2i", 0.3558, 0.9396, 0.6988], ["O", "2i", 0.0221, 0.8158, 0.2257], ["O", "2i", 0.2408, 0.7562, 0.553], ["O", "2i", 0.2799, 0.2351, 0.4659], ["O", "2i", 0.424, 0.7125, 0.869], ["O", "2i", 0.474, 0.1649, 0.7785]], "relaxed_in": "r²SCAN", "starting_structure": "a calculated one from the Materials Project"}, "ground_state": {"method": "r²SCAN", "program": "dft", "energy_above_hull_meV_per_atom": 0, "magnetic_order": "none"}, "run_times": {"this_property": ["r²SCAN relaxation in a fixed cell for the elastic constants, 13 runs (22 atoms, 75 k-points): from 11 s (4 steps) to 22 s (6 steps) on 16 vCPUs (AMD EPYC), summing to 3.9 min."]}}